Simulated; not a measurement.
{"formula": "K2Mg3GeAs4", "space_group": "C222", "property": "electric field gradients and quadrupole couplings", "method": {"name": "r²SCAN+rVV10", "program": "dft", "known_error": "In our tests on 74 crystals, 83 quadrupole couplings of various elements lay typically 10% from the measured ones, and within 25% four times in five, though small ones can be far off."}, "notes": ["The gradients are for atoms at rest. Vzz is the tensor's principal value of largest size. A coupling is the size of eQVzz/h, for the isotope's tabulated quadrupole moment Q (Stone, IAEA, INDC(NDS)-0833, 2021). A site's number counts its element's sites in the structure's order."], "caution": "Some of these results are doubtful; see the notes after them.", "values": {"sites": {"K": {"Vzz_1e21_V_per_m2": 0.78, "asymmetry": 0.84, "isotope": "39K", "quadrupole_coupling_size_MHz": 1.14, "highest_NQR_line_MHz": 0.635}, "Mg1": {"Vzz_1e21_V_per_m2": -0.42, "asymmetry": 0.96, "isotope": "25Mg", "quadrupole_coupling_size_MHz": 2.03, "highest_NQR_line_MHz": 0.54}, "Mg2": {"Vzz_1e21_V_per_m2": 1.19, "asymmetry": 0.01, "isotope": "25Mg", "quadrupole_coupling_size_MHz": 5.73, "highest_NQR_line_MHz": 1.72}, "Mg3": {"Vzz_1e21_V_per_m2": 0.41, "asymmetry": 0.99, "isotope": "25Mg", "quadrupole_coupling_size_MHz": 1.97, "highest_NQR_line_MHz": 0.523}, "Ge": {"Vzz_1e21_V_per_m2": 0.9, "asymmetry": 0.03, "isotope": "73Ge", "quadrupole_coupling_size_MHz": 4.26, "highest_NQR_line_MHz": 0.711}, "As": {"Vzz_1e21_V_per_m2": 21.7, "asymmetry": 0.29, "Vzz_axis": "towards a neighbouring Ge", "isotope": "75As", "quadrupole_coupling_size_MHz": 163, "highest_NQR_line_MHz": 82.6}}}, "structure": {"cell": {"a": 6.053, "b": 14.093, "c": 6.058}, "sites": [["K", "4k", 0.25, 0.25, 0.2609], ["Mg", "2a", 0, 0, 0], ["Mg", "2b", 0, 0.5, 0], ["Mg", "2c", 0.5, 0, 0.5], ["Ge", "2d", 0, 0, 0.5], ["As", "8l", 0.2332, 0.1077, 0.7337]], "relaxed_in": "r²SCAN+rVV10", "starting_structure": "a calculated one, made by putting other elements into a structure from the Materials Project or the Crystallography Open Database and relaxing it with the learned potential PET-OMat"}, "ground_state": {"method": "r²SCAN+rVV10", "program": "dft", "energy_above_hull_meV_per_atom": 37, "magnetic_order": "none"}, "notes_on_the_results": {"notes": ["By Löwdin's projections, As's p orbital along the axis of Vzz holds 1.16 electrons, and the two across it 1.64 each on average. These counts move charge from anions to cations, so they compare only between sites with like neighbours, and to about 0.03 electron. In our tests such counts followed large changes of a gradient, but not always those of about 10%.", "Where the asymmetry is near 1, Vzz's sign and axis say little.", "The remaining notes are on the crystal's structure and ground state.", "The crystal lies 37 meV per atom above another structure of this formula, one from our own calculations in space group P-1.", "At its size, the gap in r²SCAN+rVV10 is typically 20 to 40% too narrow, by our tests, and can be under half the real one."]}, "run_times": {"this_property": ["r²SCAN+rVV10 single point with electric field gradients (10 atoms, 144 k-points): 35 s on 4 vCPUs (Intel Xeon).", "r²SCAN+rVV10 single point (10 atoms, 144 k-points): 58 s on 4 vCPUs (Intel Xeon).", "Together these used 6.2 vCPU-minutes."]}}